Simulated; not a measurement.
{"formula": "CrNbSe5", "space_group": "P2_1/m", "property": "magnetic moments under pressure", "method": {"name": "r²SCAN+rVV10, from cells of slightly less and more volume with the shape and atoms relaxed, at 0 K", "program": "dft", "known_error": "In our tests of r²SCAN on three strongly magnetic metals, the net moment's fall with pressure was within 12% of the measured one in two of them, but three times too small in YFe₂, and in 29 crystals whose d ln m/d ln V was 1 or more, another meta-GGA found no magnetic order in half, and typically differed by a factor of two in the rest."}, "notes": ["Its molecules, chains or layers are only weakly bound to one another, so the modulus, and any slope per GPa, is rough.", "The remaining notes are on the crystal's structure and ground state.", "Without a U, r²SCAN+rVV10 can turn an insulating sulfide or selenide with moments into a metal, as r²SCAN did GaV₄S₈ in our tests, though most such metals had no gap in HSE06 either.", "r²SCAN+rVV10 can give a metal moments that are too large, or that the real one lacks, and can choose the wrong order."], "caution": "The crystal's structure or ground state is in some doubt; see the notes after the results.", "structure": {"cell": {"a": 9.153, "b": 3.539, "c": 10.469, "beta": 116.8}, "sites": [["Cr", "2e", 0.0736, 0.25, 0.3949], ["Nb", "2e", 0.7645, 0.25, 0.8619], ["Se", "2e", 0.019, 0.25, 0.1347], ["Se", "2e", 0.1393, 0.25, 0.6513], ["Se", "2e", 0.3356, 0.25, 0.0041], ["Se", "2e", 0.4757, 0.25, 0.2579], ["Se", "2e", 0.7201, 0.25, 0.5856]], "relaxed_in": "r²SCAN+rVV10", "starting_structure": "a calculated one from the Materials Project"}, "values": {"log_moment_slope_with_log_volume": 0.16, "hydrostatic_bulk_modulus_GPa": 39.0}, "ground_state": {"method": "r²SCAN+rVV10", "program": "dft", "energy_above_hull_meV_per_atom": 0, "magnetic_order": "ferromagnetic", "kind_of_order_is_decided_in_this_method": false}, "notes_on_the_results": {"notes": ["With 2% less and more volume (steps of 0.02 in ln V), and the shape and atoms relaxed, in the same magnetic order, the pressure changes by +0.86 and −0.70 GPa, which is a bulk modulus of 39.0 GPa. Each 1% of volume changes a by 0.53%, b by 0.14% and c by 0.20%, and the angles too.", "The integral of the spin density's size, which is 0.53 μB per atom, changes by −0.31% when squeezed and by +0.34% when stretched, so d ln m/d ln V is 0.16. The net moment changes by −0.004 and +0.003 μB per formula unit.", "The remaining notes are on the crystal's structure and ground state.", "The magnetic order is undecided, since the lowest states are too close to rank with confidence."]}, "run_times": {"this_property": ["r²SCAN+rVV10 relaxation in a fixed cell, 7 runs (14 atoms, 280 k-points, spin-polarised): from 78 s (4 steps) to 2.6 min (6 steps) on 16 vCPUs (AMD EPYC), summing to 13 min."]}}